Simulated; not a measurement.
{"formula": "ScCoNiIn", "space_group": "F-43m", "property": "orbital make-up of the electronic states", "method": {"name": "r²SCAN, with Löwdin's projections of the states", "program": "our DFT code", "known_error": "In our tests on 61 crystals, our DFT code and VASP agreed within 0.05 eV on a centre and 1 point on a share nine times in ten, but another choice of orbitals often changes a share by 10 to 60% of itself, and typically moves a centre by 0.1 eV, or by 0.3 for an early metal's d and 0.7 for a metal's p."}, "notes": ["Our DFT code projects the states on free atoms' orbitals, made orthogonal by Löwdin's method, and our own script averages over energy, so counts and shares are approximate.", "A shell's centre is the mean energy of the middle 80% of its filled states, over all its element's atoms, and its marks are the means around their 10% and 90% points. Its count includes its share of the bonds, so a formally empty shell has one too.", "Energies are from the Fermi level, and states are counted down to −12 eV, or −17 for Sc 3d, In 5s and In 5p. A shell may have gaps between its marks, so its centre is a mean and needn't be a level. Weight in a distant band can pull a mark far out, and the centre too.", "Densities of states are of both spins, and are converged to about 5%, except beside narrow peaks and in dips. Those at the Fermi level are averaged over about 0.1 eV, so beside a steep edge they take in its tail.", "The rest of the states lies in shells that aren't named, such as most elements' outer s, or in no orbital, as between the atoms. Most metals' empty p shells aren't projected on, so their neighbours' counts and shares take in part of that weight.", "The d shell of Sc is wide enough to take in part of the neighbours' states, so its weight in the filled states and at the Fermi level can be too high.", "These states are calculated without spin–orbit coupling, which would split In 5p.", "The remaining notes are on the crystal's structure and ground state.", "r²SCAN puts the magnetic metals Cr, Fe and Co too low in energy beside many of their compounds, so one that has been made can seem unstable, most of all where that element is among its competing phases.", "r²SCAN can give a metal moments that are too large, or that the real one lacks, and can choose the wrong order."], "caution": "The crystal's structure or ground state is in some doubt; see the notes after the results.", "values": {"filled_shells": {"Sc 3d": {"electrons_per_atom": 2.0, "centre_eV": -2.11, "lower_mark_eV": -5.0, "upper_mark_eV": -0.5}, "Co 3d": {"electrons_per_atom": 7.8, "centre_eV": -2.06, "lower_mark_eV": -3.5, "upper_mark_eV": -0.9}, "Ni 3d": {"electrons_per_atom": 8.9, "centre_eV": -1.89, "lower_mark_eV": -2.9, "upper_mark_eV": -1.1}, "In 5s": {"electrons_per_atom": 1.2, "centre_eV": -6.57, "lower_mark_eV": -8.1, "upper_mark_eV": -3.0}, "In 5p": {"electrons_per_atom": 2.8, "centre_eV": -2.97, "lower_mark_eV": -5.2, "upper_mark_eV": -0.7}}, "states_at_the_fermi_level_per_eV_per_atom": 0.36, "mean_states_per_eV_per_atom_in_ranges_from_the_fermi_level": {"−1.5 to 0 eV": 1.06, "−0.3 to 0 eV": 0.34, "0 to 0.3 eV": 0.39, "0 to 1.5 eV": 0.53}, "shares_at_the_fermi_level_percent": {"Sc 3d": 31, "Ni 3d": 23, "In 5p": 18, "Co 3d": 17, "In 5s": 2, "the rest": 10}, "states_at_the_fermi_level_per_eV_per_atom_of_its_element": {"Sc 3d": 0.45, "Co 3d": 0.24, "Ni 3d": 0.34, "In 5s": 0.023, "In 5p": 0.26}}, "structure": {"cell": {"a": 6.25}, "sites": [["Sc", "4a", 0, 0, 0], ["Co", "4c", 0.25, 0.25, 0.25], ["Ni", "4d", 0.75, 0.75, 0.75], ["In", "4b", 0.5, 0.5, 0.5]], "relaxed_in": "r²SCAN", "starting_structure": "a calculated one from the Open Quantum Materials Database"}, "ground_state": {"method": "r²SCAN", "program": "our DFT code", "energy_above_hull_meV_per_atom": 23, "magnetic_order": "antiferromagnetic"}, "notes_on_the_results": {"notes": ["Within 1.5 eV of the Fermi level the density of states, per eV and atom and averaged over about 0.1 eV, is highest (2.30) at −1.30 eV. It stays above half of that from −2.93 to −0.78 eV, which reaches beyond those 1.5 eV. Within 1.5 eV of the Fermi level it is lowest (0.34) at −0.20 eV.", "The remaining notes are on the crystal's structure and ground state.", "In its magnetic order, a distortion strains the crystal by up to 0.2%, which is averaged out in the structure that is given."]}, "run_times": {"this_property": ["Our DFT code, r²SCAN single point with density of states (8 atoms, 384 k-points, 2,475-point k-mesh for the density of states, spin-polarised): 41 s on 16 vCPUs (AMD EPYC)."]}}